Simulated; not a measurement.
{"formula": "InSbS4", "space_group": "Imma", "property": "effective masses", "method": {"name": "r²SCAN without spin–orbit coupling or phonons, as the bare bands' conductivity masses, averaged over each edge's carriers at 300 K", "program": "The DFT code and BoltzTraP2 26.3.1"}, "notes": ["A carrier's mass is the harmonic mean over directions.", "The distance to the next band is the least at one k-point, among the states within 0.1 eV of the edge.", "Coordinates of k are in the reciprocal axes of the conventional cell."], "caution": "Some of these results are doubtful; see the notes after them.", "structure": {"cell": {"a": 7.284, "b": 7.559, "c": 10.475}, "sites": [["In", "4a", 0, 0, 0], ["Sb", "4c", 0.25, 0.25, 0.25], ["S", "8h", 0, 0.0116, 0.2543], ["S", "8i", 0.249, 0.25, 0.0126]], "relaxed_in": "r²SCAN", "starting_structure": "a calculated one from the Alexandria database"}, "values": {"electron_mass_mₑ": 0.51, "electron_masses_by_direction_mₑ": {"along c": 0.38, "along b": 0.61, "along a": 0.64}, "electron_density_of_states_mass_mₑ": 0.52, "effective_density_of_conduction_states_at_300_K_per_cm3": 9.5e+18, "conduction_bottom_at": "Γ", "distance_to_the_next_conduction_band_eV": 0.24, "hole_mass_mₑ": 1.0, "hole_masses_by_direction_mₑ": {"along a": 0.37, "along b": 5.7, "along c": 14}, "hole_density_of_states_mass_mₑ": 3.8, "effective_density_of_valence_states_at_300_K_per_cm3": 1.9e+20, "valence_top_at": "zone-boundary point k = (0, 0, 1)", "distance_to_the_next_valence_band_eV": 0.17}, "ground_state": {"method": "r²SCAN", "program": "dft", "energy_above_hull_meV_per_atom": 73, "magnetic_order": "none"}, "notes_on_the_results": {"notes": ["The gap of these bands, 0.29 eV, is well under HSE06's with spin–orbit coupling, 0.89, so their edges may be other states than the real ones, or have other shapes.", "The remaining notes are on the crystal's structure and ground state.", "In r²SCAN, a gap as narrow as this crystal's is often half the real one, or less."], "on_the_method": {"known_error": "These bands' gap is far from HSE06's, which our tests don't cover, and a light band's mass can then be off by a factor of two or more."}}, "run_times": {"this_property": ["r²SCAN single point with band energies, 2 runs (12 atoms, 72 k-points): 10 s (bands at 1 k-point) and 16 s (bands at 38 k-points) on 4 vCPUs (AMD EPYC).", "r²SCAN single point with band energies, 5 runs (12 atoms, 72 k-points): from 13 s (bands at 226 k-points) to 22 s (bands at 252 k-points) on 16 vCPUs (AMD EPYC), summing to 83 s.", "BoltzTraP2, band interpolation and Boltzmann transport (12 atoms, 7 bands, 731 irreducible k-points): 21 s on 4 vCPUs (AMD EPYC).", "Together these used 25 vCPU-minutes."]}}